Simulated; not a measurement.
{"capacitor": "A film of polar (Pca2₁) HfO₂ (001), 8 cation planes thick, at the polar bulk's lattice, between Ir(111) electrodes", "model": "It's a periodic stack at 0 K, which starts as one domain with abrupt, coherent interfaces, though the search may move their outermost anions. One slab of the electrode joins the film's top to the next image's bottom, which shorts the capacitor. The cell's area is 26.2 Å², each plane has 2 of the film's cations, and the electrodes are strained onto it. Unless a change is named, the film starts stoichiometric, with each face ending in half of a plane of O, one for each outermost cation. Polarisation is counted from the cubic fluorite's, with every O kept between its two planes of cations.", "method": "Plane-wave PAW DFT in VASP 6.6.1 at 520 eV, with 6 irreducible k-points, Gaussian smearing of 0.15 eV and no spin. For each face the learned potential PET-MAD proposed structures, from a basin-hopping search of the registry and the outermost atoms' places, at one orientation of the electrode. Where it found several low ones, they were ranked by three DFT steps each, in a film of 6 cation planes whose middle was held as in the bulk. The whole stack's atoms and its third cell vector were then relaxed in r²SCAN+rVV10, with PET-MAD proposing the steps. Every other method is a single point on that structure. A barrier is the distance from the Fermi level to the film's band edge, extrapolated to its outermost cations along the straight line of the electrostatic potential at its middle's atoms, whose slope is the field. In a polar (001) fluorite that line is fitted with a tail from each face, which falls to 31% a plane, so its field is the one that the middle would have without the faces' distortions. r²SCAN+rVV10's edges are those of a crystal that repeats the film's middle, on a Γ-centred mesh and without spin–orbit coupling. Each other method's edges are those, moved by its difference from r²SCAN+rVV10 in the bulk. r²SCAN+rVV10, PBEsol, LDA and RPBE, whose gaps are too small, are each self-consistent in the whole stack, as is TASK, whose gap is wider. The values with HSE06's edges keep r²SCAN+rVV10's potential and Fermi level in the stack. The polarisation is the Berry phase of the crystal that repeats the middle, and the displacement field adds the electrons' response to the film's field, by PBEsol's optical permittivity. A layer's offset is null where it lacks a fifth or more of the bulk's anions. A contact is a pair within 1.2 times the sum of its covalent radii, and isn't a bond where anions lie between two metals.", "known_errors": "These ideal interfaces miss our marks against measured ones, which are rough, oxidised and full of defects. Our 52 barriers with HSE06's edges are a mean of 0.6 eV (28%) off, counting three that we couldn't calculate as wholly wrong, and their changes between electrodes 0.47 eV (94%), with 71% of signs right. In GaN the Fermi level always came out too near the valence band, by up to 1.2 eV. In our own tests, HSE06 in the whole stack differed from its edges alone by a mean of 0.15 eV, and by up to 0.7 (25%). An electrode twice as thick moved two stacks' barriers by up to 0.07 eV (3%), and Quantum ESPRESSO matched VASP's PBEsol barriers to a mean of 0.01 eV (under 1%). The barriers' changes on switching also miss our mark. Eight are a mean of 0.7 eV (130%) from measured ones, which is worse than guessing no change. SrRuO₃'s screening length on BaTiO₃ is 2.1 and 3.4 times two measured ones. An electrode twice as thick moved two stacks' changes by 0.05 eV (14 and 10%). Faces of nearly the same energy can have very different barriers, and the search can miss a lower one. Between HfO₂, Hf₀.₅Zr₀.₅O₂ and ZrO₂ on one electrode, beyond the usual shift between those films, 30% of the barriers differed by over 0.25 eV (14% of their mean), and the worst by 2.5 eV, which can reverse the change on switching. So such a difference may come from the face that was found, and not from the film or electrode.", "numerical_checks": "The relaxation took 5 DFT points, and left a largest force of 0.018 eV/Å. With the faces' tails fitted, r²SCAN+rVV10's voltage across the film, as the top's barrier less the bottom's, is 0.29 V, where a plain line gives 0.04. A single point with spin ended with no moment over 0.05 µB. A finer k-mesh moves PBEsol's barriers by up to 0.015 eV (0.3% of its gap), and the voltage across the film from 0.290 to 0.299 V (by 3%).", "doubts": ["The electrode is strained by up to 6.4%."], "the_film's_bulk": {"lattice": "stress-free", "atoms_in_its_cell": 12, "that_cell's_r²SCAN+rVV10_edges_A": [5.221, 5.012, 5.035], "angles_deg": [90.0, 90.0, 90.0], "gaps_eV": {"r²SCAN+rVV10": 4.95, "PBEsol": 4.36, "LDA": 4.28, "RPBE": 4.54, "TASK": 5.82, "HSE06": 6.12}, "the_polar_phase's_r²SCAN+rVV10_polarisation_across_the_film_uC_per_cm2": 54.8, "its_PBEsol_optical_permittivity": 5.0}, "the_electrodes": {"crystal": "fcc Ir", "face": "Ir(111)", "r²SCAN+rVV10_bulk_a_b_c_A": [3.847, 3.847, 3.847], "principal_strains_to_fit_the_film_percent": [6.4, -4.0], "atomic_planes": 5, "atoms_in_its_first_plane": {"Ir": 4}}, "on_switching": {"about": "The downward state is the upward one inverted. Each polarity has its own lowest interfaces, so these include any change in their bonding or registry, which a real electrode may not follow. The effective screening length is ε₀ times the barrier's change over the displacement field's, and is negative where that bonding outweighs the imperfect screening.", "either_electrode": {"electron_barrier_with_the_polarisation_pointing_away_less_towards_it_eV": {"r²SCAN+rVV10": -0.29, "PBEsol": -0.29, "LDA": -0.29, "RPBE": -0.31, "TASK": -0.34, "the_methods_agree_in_sign": "yes", "PBEsol_on_a_finer_k-mesh": -0.3}, "r²SCAN+rVV10_effective_screening_length_A": -0.022}}, "polarised_upwards": {"outcome": "It stays polar, with 104% of the bulk's polarisation across its middle.", "between_the_outermost_cation_planes_A": 17.52, "barriers_at_the_bottom_and_top_eV": {"HSE06's edges on r²SCAN+rVV10's line-up": {"for_electrons": [3.22, 3.51], "for_holes": [2.91, 2.63]}, "r²SCAN+rVV10": {"for_electrons": [2.8, 3.08], "for_holes": [2.17, 1.88]}, "PBEsol": {"for_electrons": [2.44, 2.73], "for_holes": [1.94, 1.65]}, "LDA": {"for_electrons": [2.35, 2.64], "for_holes": [1.95, 1.66]}, "RPBE": {"for_electrons": [2.56, 2.87], "for_holes": [2.0, 1.7]}, "TASK": {"for_electrons": [3.34, 3.67], "for_holes": [2.5, 2.16]}, "PBEsol_on_a_finer_k-mesh": {"for_electrons": [2.42, 2.72], "for_holes": [1.96, 1.66]}}, "upward_field_in_the_film_MV_per_cm": {"r²SCAN+rVV10": 1.6, "PBEsol": 1.7, "LDA": 1.6, "RPBE": 1.8, "TASK": 1.9}, "r²SCAN+rVV10_in_the_middle": {"upward_polarisation_of_its_structure_at_no_field_uC_per_cm2": 56.8, "upward_displacement_field_uC_per_cm2": 57.5, "strain_across_the_film_percent": -0.2}, "r²SCAN+rVV10_cation_planes_from_the_bottom": {"height_A": [0.0, 2.5, 5.02, 7.54, 10.05, 12.56, 15.05, 17.52], "cations'_offset_above_their_layer's_anions_A": [null, 0.29, 0.3, 0.3, 0.3, 0.31, 0.31, null], "that_offset_in_the_bulk_A": [0.29, 0.29, 0.29, 0.29, 0.29, 0.29, 0.29, 0.29], "states_at_the_Fermi_level_per_eV_and_cation": [0.061, 0.0034, 0.00027, 2.2e-05, 2.8e-05, 0.00035, 0.005, 0.084], "cations'_mean_Bader_charge_e": [2.6, 2.66, 2.66, 2.66, 2.66, 2.66, 2.66, 2.44]}, "r²SCAN+rVV10_interfaces": {"bottom": {"outermost_cations_to_the_electrode's_first_plane_A": 3.16, "that_plane's_buckling_A": 0.0, "outermost_non-metals'_heights_beyond_those_cations_A": {"O": [1.18, 1.18]}, "contacts_from_the_film_to_the_electrode": [{"pair": "O–Ir", "per_nm2": 7.6, "shortest_and_mean_A": [1.98, 1.98]}, {"pair": "Hf–Ir", "per_nm2": 22.9, "shortest_and_mean_A": [3.43, 3.54]}], "Bader_charge_of_the_electrode's_nearer_half_e_per_nm2": 1.19, "outermost_non-metals'_mean_Bader_charges_e": {"O": -1.13}, "search": "PET-MAD relaxed 192 structures, and DFT tried 2. In J/m² over the chosen one they had 0.00, 0.35 in r²SCAN+rVV10, roughly, and 0.00, 0.28 on PET-MAD."}, "top": {"outermost_cations_to_the_electrode's_first_plane_A": 2.44, "that_plane's_buckling_A": 0.04, "outermost_non-metals'_heights_beyond_those_cations_A": {"O": [0.32, 0.34]}, "contacts_from_the_film_to_the_electrode": [{"pair": "O–Ir", "per_nm2": 7.6, "shortest_and_mean_A": [2.12, 2.13]}, {"pair": "Hf–Ir", "per_nm2": 30.6, "shortest_and_mean_A": [2.79, 3.1]}], "Bader_charge_of_the_electrode's_nearer_half_e_per_nm2": -2.12, "outermost_non-metals'_mean_Bader_charges_e": {"O": -1.18}, "search": "Of 192 structures relaxed on PET-MAD, no other was distinct and low enough to try in DFT."}}, "r²SCAN+rVV10_structure": {"formula": "O32Hf16Ir20", "cell_A": [[0.0, 5.012, 0.0], [-5.221, 0.0, 0.0], [-1.678, -1.109, 31.878]], "atoms_x_y_z_A": "Ir -1.51 2.19 -5.31; Ir -4.12 2.17 -5.31; Ir -2.81 4.66 -5.31; Ir -0.20 4.66 -5.31; Ir -0.20 1.23 -3.16; Ir -1.50 3.78 -3.16; Ir -4.11 3.77 -3.16; Ir -2.80 1.28 -3.16; O -4.10 3.78 -1.18; O -1.49 3.68 -1.18; Hf -2.79 2.63 0.00; Hf -0.18 4.82 0.00; O -4.53 1.56 0.63; O -1.92 0.88 0.63; O -3.86 3.93 1.26; O -1.25 3.52 1.26; Hf -2.44 4.91 2.50; Hf -5.05 2.54 2.50; O -3.30 1.60 3.17; O -0.69 0.84 3.17; O -3.99 3.93 3.75; O -1.38 3.52 3.75; Hf -2.79 2.57 5.02; Hf -0.18 4.88 5.02; O -4.55 1.59 5.68; O -1.94 0.85 5.68; O -3.85 3.94 6.28; O -1.24 3.52 6.28; Hf -2.44 4.89 7.54; Hf -5.05 2.56 7.54; O -3.29 1.60 8.20; O -0.68 0.84 8.20; O -3.99 3.94 8.79; O -1.38 3.52 8.79; Hf -2.79 2.56 10.05; Hf -0.18 4.89 10.05; O -4.56 1.61 10.70; O -1.95 0.83 10.70; O -3.86 3.94 11.31; O -1.24 3.51 11.31; Hf -2.43 4.89 12.56; Hf -5.04 2.57 12.56; O -3.25 1.64 13.16; O -0.64 0.81 13.16; O -3.97 3.96 13.84; O -1.36 3.50 13.84; Hf -2.81 2.56 15.05; Hf -0.20 4.90 15.05; O -2.01 0.76 15.55; O -4.62 1.68 15.56; O -3.93 3.98 16.40; O -1.32 3.47 16.40; Hf -2.45 4.89 17.51; Hf -5.06 2.57 17.53; O -0.63 0.78 17.84; O -3.25 1.67 17.86; Ir -0.60 1.09 19.94; Ir -3.22 1.27 19.95; Ir -1.86 3.69 19.98; Ir -4.46 3.74 19.99; Ir -0.55 2.77 22.14; Ir -1.89 0.34 22.15; Ir -4.49 0.39 22.15; Ir -3.16 2.83 22.16; Ir -0.57 4.43 24.33; Ir -3.18 4.45 24.34; Ir -1.87 1.94 24.36; Ir -4.48 1.95 24.37"}}, "run_times": ["r²SCAN+rVV10 relaxation of the film's bulk crystal in VASP (12 atoms): 678 s on 32 vCPUs (AMD EPYC).", "r²SCAN+rVV10, PBEsol, LDA, RPBE, TASK band edges of the film's bulk crystal in VASP (12 atoms): 100 s on 32 vCPUs (AMD EPYC).", "HSE06 band edges of the film's bulk crystal in VASP (12 atoms): 1,671 s on 32 vCPUs (AMD EPYC).", "r²SCAN+rVV10 Berry phases and PBEsol optical permittivity of the film's bulk crystal in VASP (12 atoms): 1,045 s on 32 vCPUs (AMD EPYC).", "r²SCAN+rVV10 relaxation of an electrode's bulk crystal in VASP (4 atoms): 359 s on 16 vCPUs (AMD EPYC).", "search for an interface's structure with the learned potential PET-MAD, 2 runs (44 atoms): 180 to 299 s each on 32 vCPUs (AMD EPYC, Intel Xeon).", "first relaxation of a capacitor with the learned potential PET-MAD, 3 runs (56 to 68 atoms): 14 to 15 s each on 8 vCPUs (AMD EPYC, Intel Xeon).", "r²SCAN+rVV10 relaxation of a capacitor in VASP, with steps from PET-MAD, 3 runs (56 to 68 atoms): 696 to 1,104 s each on 32 vCPUs (AMD EPYC).", "r²SCAN+rVV10 single point of a capacitor in VASP, with Bader charges by critic2 (68 atoms): 421 s on 32 vCPUs (Intel Xeon).", "PBEsol, LDA, RPBE single points of a capacitor in VASP (68 atoms): 866 s on 32 vCPUs (AMD EPYC).", "PBEsol single point of a capacitor in VASP (68 atoms): 447 s on 32 vCPUs (AMD EPYC).", "r²SCAN+rVV10 single point of a capacitor with spin in VASP (68 atoms): 769 s on 32 vCPUs (AMD EPYC).", "TASK single point of a capacitor in VASP (68 atoms): 437 s on 32 vCPUs (AMD EPYC).", "r²SCAN+rVV10 band edges and Berry phase of a crystal that repeats the film's middle in VASP (12 atoms): 90 s on 32 vCPUs (AMD EPYC)."]}